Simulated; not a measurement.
{"series": "Core levels after adsorption of MgCp2 on α-Al₂O₃(0001)", "what_changes": "how the surface is ended", "about": "These values are gathered from the members' own records, and the series may have further members that aren't given here. A pair of members is compared in the methods that have both. The methods disagree on it if two put it in opposite orders, each by more than any stated margin, and it's otherwise too close to tell if one is within that margin. Signs are counted likewise. A percentage is null where the mean size is within the margin. Agreement between methods doesn't show that they're right.", "quantities": [{"quantity": "Mg 2p3/2 binding energy from the clean face's vacuum level, in eV", "methods_and_checks": ["Plane-wave PAW DFT in VASP 6.6.1, as the difference of total energies with and without a core hole, corrected on a surface for the hole's periodic images. Each functional takes the same structure, which r²SCAN+rVV10 in our DFT code relaxed, mostly from a learned potential's proposal. Each element's binding energies are tied to one measured line, so the functionals' agreement on their size shows little, and it's their changes between members that test them. The runs have a frozen core, and on our test molecules r²SCAN's 2p shifts of Al, Si, P and S were on average 6 to 7% larger than all-electron PySCF's, by up to 0.6 eV, and some metals' were off by as large a share or more. A small shift whose initial- and final-state parts nearly cancel can be off by a larger one. A member with unlike atoms of an element gives the sort that its note names. Unless the quantity names an element, that atom can be of another element from one member to the next, as the one that binds comes first. Outside metals each face has its own zero, its vacuum level, so a change of binding energy between faces includes that of their potentials, and spectra wouldn't show it as it stands. Members can differ in their site and coverage, and their own records have the known errors."], "members": [{"member": "bare α-Al₂O₃(0001)", "note": "2p3/2 of Mg in MgCp2, bonded to 3 C, and to 3 O of the surface; its own record has a doubt; its sort is unchecked against measurements", "r²SCAN": 55.43, "HSE06": 55.52, "PBEsol": 55.24}, {"member": "hydroxylated α-Al₂O₃(0001), with 15.3 bridging OH per nm²", "note": "2p3/2 of Mg in MgCp2, bonded to 3 C, and to 3 O of the surface; its own record has a doubt; its sort is unchecked against measurements", "r²SCAN": 53.83, "HSE06": 53.9, "PBEsol": 53.64}], "agreement": {"margin": 0.1, "all methods": {"on_each_member's_sign": {"agree": 2, "disagree": 0}, "on_each_pair's_order": {"agree": 1, "disagree": 0}}, "HSE06 against r²SCAN": {"on_each_member's_sign": {"agree": 2, "disagree": 0}, "on_each_pair's_order": {"agree": 1, "disagree": 0}, "mean_difference": 0.08, "mean_absolute_difference_as_percent_of_the_mean_size": 0.1, "mean_absolute_difference_in_changes_between_members_as_percent_of_their_mean_size": 1.3}, "PBEsol against r²SCAN": {"on_each_member's_sign": {"agree": 2, "disagree": 0}, "on_each_pair's_order": {"agree": 1, "disagree": 0}, "mean_difference": -0.19, "mean_absolute_difference_as_percent_of_the_mean_size": 0.3, "mean_absolute_difference_in_changes_between_members_as_percent_of_their_mean_size": 0.0}}}, {"quantity": "shift from free MgCp2's Mg bonded to 10 C, in eV", "methods_and_checks": ["Plane-wave PAW DFT in VASP 6.6.1, as the difference of total energies with and without a core hole, corrected on a surface for the hole's periodic images. Each functional takes the same structure, which r²SCAN+rVV10 in our DFT code relaxed, mostly from a learned potential's proposal. Each element's binding energies are tied to one measured line, so the functionals' agreement on their size shows little, and it's their changes between members that test them. The runs have a frozen core, and on our test molecules r²SCAN's 2p shifts of Al, Si, P and S were on average 6 to 7% larger than all-electron PySCF's, by up to 0.6 eV, and some metals' were off by as large a share or more. A small shift whose initial- and final-state parts nearly cancel can be off by a larger one. A member with unlike atoms of an element gives the sort that its note names. Unless the quantity names an element, that atom can be of another element from one member to the next, as the one that binds comes first. Outside metals each face has its own zero, its vacuum level, so a change of binding energy between faces includes that of their potentials, and spectra wouldn't show it as it stands. Members can differ in their site and coverage, and their own records have the known errors."], "members": [{"member": "bare α-Al₂O₃(0001)", "note": "2p3/2 of Mg in MgCp2, bonded to 3 C, and to 3 O of the surface; counted from free MgCp2's Mg bonded to 10 C; its own record has a doubt; its sort is unchecked against measurements", "r²SCAN": -1.23, "HSE06": -1.14, "PBEsol": -1.26}, {"member": "hydroxylated α-Al₂O₃(0001), with 15.3 bridging OH per nm²", "note": "2p3/2 of Mg in MgCp2, bonded to 3 C, and to 3 O of the surface; counted from free MgCp2's Mg bonded to 10 C; its own record has a doubt; its sort is unchecked against measurements", "r²SCAN": -2.84, "HSE06": -2.77, "PBEsol": -2.86}], "agreement": {"margin": 0.1, "all methods": {"on_each_member's_sign": {"agree": 2, "disagree": 0}, "on_each_pair's_order": {"agree": 1, "disagree": 0}}, "HSE06 against r²SCAN": {"on_each_member's_sign": {"agree": 2, "disagree": 0}, "on_each_pair's_order": {"agree": 1, "disagree": 0}, "mean_difference": 0.08, "mean_absolute_difference_as_percent_of_the_mean_size": 3.9, "mean_absolute_difference_in_changes_between_members_as_percent_of_their_mean_size": 1.2}, "PBEsol against r²SCAN": {"on_each_member's_sign": {"agree": 2, "disagree": 0}, "on_each_pair's_order": {"agree": 1, "disagree": 0}, "mean_difference": -0.025, "mean_absolute_difference_as_percent_of_the_mean_size": 1.2, "mean_absolute_difference_in_changes_between_members_as_percent_of_their_mean_size": 0.6}}}, {"quantity": "C 1s binding energy from the clean face's vacuum level, in eV", "methods_and_checks": ["Plane-wave PAW DFT in VASP 6.6.1, as the difference of total energies with and without a core hole, corrected on a surface for the hole's periodic images. Each functional takes the same structure, which r²SCAN+rVV10 in our DFT code relaxed, mostly from a learned potential's proposal. Each element's binding energies are tied to one measured line, so the functionals' agreement on their size shows little, and it's their changes between members that test them. The runs have a frozen core, and on our test molecules r²SCAN's 2p shifts of Al, Si, P and S were on average 6 to 7% larger than all-electron PySCF's, by up to 0.6 eV, and some metals' were off by as large a share or more. A small shift whose initial- and final-state parts nearly cancel can be off by a larger one. A member with unlike atoms of an element gives the sort that its note names. Unless the quantity names an element, that atom can be of another element from one member to the next, as the one that binds comes first. Outside metals each face has its own zero, its vacuum level, so a change of binding energy between faces includes that of their potentials, and spectra wouldn't show it as it stands. Members can differ in their site and coverage, and their own records have the known errors."], "members": [{"member": "bare α-Al₂O₃(0001)", "note": "1s of C in MgCp2, bonded to H and 2 C, and to Al of the surface; its own record has a doubt; its sort is unchecked against measurements", "r²SCAN": 289.01, "HSE06": 289.05, "PBEsol": 289.15}, {"member": "hydroxylated α-Al₂O₃(0001), with 15.3 bridging OH per nm²", "note": "1s of C in MgCp2, bonded to H, 2 C and Mg; its own record has a doubt; its sort is unchecked against measurements", "r²SCAN": 286.79, "HSE06": 286.8, "PBEsol": 286.94}], "agreement": {"margin": 0.1, "all methods": {"on_each_member's_sign": {"agree": 2, "disagree": 0}, "on_each_pair's_order": {"agree": 1, "disagree": 0}}, "HSE06 against r²SCAN": {"on_each_member's_sign": {"agree": 2, "disagree": 0}, "on_each_pair's_order": {"agree": 1, "disagree": 0}, "mean_difference": 0.025, "mean_absolute_difference_as_percent_of_the_mean_size": 0.0, "mean_absolute_difference_in_changes_between_members_as_percent_of_their_mean_size": 1.4}, "PBEsol against r²SCAN": {"on_each_member's_sign": {"agree": 2, "disagree": 0}, "on_each_pair's_order": {"agree": 1, "disagree": 0}, "mean_difference": 0.145, "mean_absolute_difference_as_percent_of_the_mean_size": 0.1, "mean_absolute_difference_in_changes_between_members_as_percent_of_their_mean_size": 0.5}}}, {"quantity": "shift from free MgCp2's C bonded to H, 2 C and Mg, in eV", "methods_and_checks": ["Plane-wave PAW DFT in VASP 6.6.1, as the difference of total energies with and without a core hole, corrected on a surface for the hole's periodic images. Each functional takes the same structure, which r²SCAN+rVV10 in our DFT code relaxed, mostly from a learned potential's proposal. Each element's binding energies are tied to one measured line, so the functionals' agreement on their size shows little, and it's their changes between members that test them. The runs have a frozen core, and on our test molecules r²SCAN's 2p shifts of Al, Si, P and S were on average 6 to 7% larger than all-electron PySCF's, by up to 0.6 eV, and some metals' were off by as large a share or more. A small shift whose initial- and final-state parts nearly cancel can be off by a larger one. A member with unlike atoms of an element gives the sort that its note names. Unless the quantity names an element, that atom can be of another element from one member to the next, as the one that binds comes first. Outside metals each face has its own zero, its vacuum level, so a change of binding energy between faces includes that of their potentials, and spectra wouldn't show it as it stands. Members can differ in their site and coverage, and their own records have the known errors."], "members": [{"member": "bare α-Al₂O₃(0001)", "note": "1s of C in MgCp2, bonded to H and 2 C, and to Al of the surface; counted from free MgCp2's C bonded to H, 2 C and Mg; its own record has a doubt; its sort is unchecked against measurements", "r²SCAN": -0.96, "HSE06": -0.96, "PBEsol": -0.93}, {"member": "hydroxylated α-Al₂O₃(0001), with 15.3 bridging OH per nm²", "note": "1s of C in MgCp2, bonded to H, 2 C and Mg; counted from free MgCp2's C bonded to H, 2 C and Mg; its own record has a doubt; its sort is unchecked against measurements", "r²SCAN": -3.18, "HSE06": -3.21, "PBEsol": -3.14}], "agreement": {"margin": 0.1, "all methods": {"on_each_member's_sign": {"agree": 2, "disagree": 0}, "on_each_pair's_order": {"agree": 1, "disagree": 0}}, "HSE06 against r²SCAN": {"on_each_member's_sign": {"agree": 2, "disagree": 0}, "on_each_pair's_order": {"agree": 1, "disagree": 0}, "mean_difference": -0.015, "mean_absolute_difference_as_percent_of_the_mean_size": 0.7, "mean_absolute_difference_in_changes_between_members_as_percent_of_their_mean_size": 1.4}, "PBEsol against r²SCAN": {"on_each_member's_sign": {"agree": 2, "disagree": 0}, "on_each_pair's_order": {"agree": 1, "disagree": 0}, "mean_difference": 0.035, "mean_absolute_difference_as_percent_of_the_mean_size": 1.7, "mean_absolute_difference_in_changes_between_members_as_percent_of_their_mean_size": 0.5}}}, {"quantity": "shift from the substrate's own line, of a surface atom that the species has changed, in eV", "methods_and_checks": ["Plane-wave PAW DFT in VASP 6.6.1, as the difference of total energies with and without a core hole, corrected on a surface for the hole's periodic images. Each functional takes the same structure, which r²SCAN+rVV10 in our DFT code relaxed, mostly from a learned potential's proposal. Each element's binding energies are tied to one measured line, so the functionals' agreement on their size shows little, and it's their changes between members that test them. The runs have a frozen core, and on our test molecules r²SCAN's 2p shifts of Al, Si, P and S were on average 6 to 7% larger than all-electron PySCF's, by up to 0.6 eV, and some metals' were off by as large a share or more. A small shift whose initial- and final-state parts nearly cancel can be off by a larger one. A member with unlike atoms of an element gives the sort that its note names. Unless the quantity names an element, that atom can be of another element from one member to the next, as the one that binds comes first. Outside metals each face has its own zero, its vacuum level, so a change of binding energy between faces includes that of their potentials, and spectra wouldn't show it as it stands. Members can differ in their site and coverage, and their own records have the known errors."], "members": [{"member": "bare α-Al₂O₃(0001)", "note": "1s of surface O bonded to 3 Al, and to Mg of the species; its own record has a doubt; its sort is unchecked against measurements", "r²SCAN": 0.24, "HSE06": 0.25, "PBEsol": 0.23}, {"member": "hydroxylated α-Al₂O₃(0001), with 15.3 bridging OH per nm²", "note": "1s of surface O bonded to H and 2 Al, and to Mg of the species; its own record has a doubt; its sort is unchecked against measurements", "r²SCAN": 1.59, "HSE06": 1.59, "PBEsol": 1.45}], "agreement": {"margin": 0.1, "all methods": {"on_each_member's_sign": {"agree": 2, "disagree": 0}, "on_each_pair's_order": {"agree": 1, "disagree": 0}}, "HSE06 against r²SCAN": {"on_each_member's_sign": {"agree": 2, "disagree": 0}, "on_each_pair's_order": {"agree": 1, "disagree": 0}, "mean_difference": 0.005, "mean_absolute_difference_as_percent_of_the_mean_size": 0.5, "mean_absolute_difference_in_changes_between_members_as_percent_of_their_mean_size": 0.7}, "PBEsol against r²SCAN": {"on_each_member's_sign": {"agree": 2, "disagree": 0}, "on_each_pair's_order": {"agree": 1, "disagree": 0}, "mean_difference": -0.075, "mean_absolute_difference_as_percent_of_the_mean_size": 8.2, "mean_absolute_difference_in_changes_between_members_as_percent_of_their_mean_size": 9.6}}}]}